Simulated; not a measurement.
{"formula": "Fe4CoPd15", "space_group": "P4/mmm", "property": "relaxed structure and formation energy", "method": {"name": "r²SCAN", "program": "dft", "known_error": "On magnetic metals in our tests, it missed measured formation enthalpies by 0.08 eV per atom and volumes by 2% on average. Its competing phases and elements may have used any of our builds. Put on one zero, their energies agreed within 0.13 meV per atom in nine of ten, but about one magnetic run in fifty ended in another state."}, "notes": ["A learned potential took the relaxation's first steps, and DFT finished it. No distortion of lower symmetry was looked for, except any that an order of spins or orbitals brings, so the crystal may be unstable against one.", "The hull is built from a list of measured and predicted phases of these elements, in the same method. Most of those were relaxed by a learned potential and then loosely by DFT, which in a few left the potential's cell as it was.", "In our tests the cohesive energies of 22 transition metals missed by 0.4 eV per atom on average, and a compound carries its elements' errors in proportion.", "The states at the Fermi level are averaged over about 0.1 eV.", "A label such as Fe1 counts that element's sites, in the structure's order.", "Our list of phases has no other structure of this formula, so none was compared.", "r²SCAN puts the magnetic metals Cr, Fe and Co too low in energy beside many of their compounds, so one that has been made can seem unstable, most of all where that element is among its competing phases. In our tests, the formation energies of CoSb, Co₂P, Zr₂Co, HfCo₂, FeGe, FeSi and Cr₃Si lay about 0.1 to 0.2 eV per atom above measured ones, but those of Pt's alloys with Cr or Fe (CrPt₃, FePt, FePt₃ and Fe₃Pt) lay about as far below.", "r²SCAN can give a metal moments that are too large, or that the real one lacks, and can choose the wrong order."], "structure": {"cell": {"a": 3.853, "c": 19.349}, "sites": [["Fe", "2g", 0, 0, 0.1993], ["Fe", "2g", 0, 0, 0.3999], ["Co", "1a", 0, 0, 0], ["Pd", "1c", 0.5, 0.5, 0], ["Pd", "2e", 0, 0.5, 0.5], ["Pd", "2h", 0.5, 0.5, 0.2003], ["Pd", "2h", 0.5, 0.5, 0.4], ["Pd", "4i", 0, 0.5, 0.1006], ["Pd", "4i", 0, 0.5, 0.3]], "relaxed_in": "r²SCAN", "before_relaxation": {"source": "a calculated one from the Alexandria database", "space_group": "P4/mmm", "cell": {"a": 3.896, "c": 19.444}, "sites": [["Fe", "2g", 0, 0, 0.1988], ["Fe", "2g", 0, 0, 0.3997], ["Co", "1a", 0, 0, 0], ["Pd", "1c", 0.5, 0.5, 0], ["Pd", "2e", 0, 0.5, 0.5], ["Pd", "2h", 0.5, 0.5, 0.1996], ["Pd", "2h", 0.5, 0.5, 0.3998], ["Pd", "4i", 0, 0.5, 0.0997], ["Pd", "4i", 0, 0.5, 0.2997]]}}, "values": {"formation_energy_eV_per_atom": -0.122, "energy_above_hull_meV_per_atom": 23, "cohesive_energy_eV_per_atom": 4.37, "band_gap_eV": 0.0, "states_at_fermi_level_per_eV_per_atom": 0.56, "unenhanced_sommerfeld_coefficient_mJ_per_K2_per_mol_of_atoms": 1.31, "density_g_per_cm3": 10.86, "volume_Å3_per_atom": 14.36, "magnetic_order": "ferromagnetic", "kind_of_order_is_decided_in_this_method": true, "net_moment_μB_per_formula_unit": 20.9, "dimensions_of_bonding": 3, "is_polar": false, "nearest_neighbours_Å": {"Fe–Pd": 2.71, "Co–Pd": 2.72, "Pd–Pd": 2.72}, "neighbours": {"Fe1 and Fe2": "12 Pd at 2.71 to 2.74 Å [cuboctahedron]", "Co": "12 Pd (4 at 2.72 and 8 at 2.74 Å) [cuboctahedron]", "Pd1": "4 Co at 2.72 Å and 8 Pd at 2.74 Å [cuboctahedron]", "Pd2, Pd3, Pd4 and Pd6": "8 Pd at 2.72 to 2.73 Å and 4 Fe at 2.72 to 2.74 Å [cuboctahedron]", "Pd5": "2 Fe at 2.71 Å, 8 Pd (4 at 2.72, 2 at 2.73 and 2 at 2.74 Å) and 2 Co at 2.74 Å [cuboctahedron]"}, "shortest_distances_of_other_pairs_Å": {"Fe–Fe": 3.85, "Co–Co": 3.85, "Fe–Co": 3.86}, "lowest_mixture_of_other_formulas": [{"formula": "Fe2Pd7", "space_group": "Fmmm", "share_of_atoms": 0.75, "formation_energy_eV_per_atom": -0.157, "structure_is_by_analogy": true}, {"formula": "FePd5", "space_group": "Cmmm", "share_of_atoms": 0.2, "formation_energy_eV_per_atom": -0.135, "structure_is_from": "Alexandria"}, {"formula": "Co", "share_of_atoms": 0.05}], "energy_above_that_mixture_meV_per_atom": 23}, "notes_on_the_results": {"notes": ["The formation energy is relative to ferromagnetic bcc Fe, ferromagnetic fcc Co (lower in r²SCAN than its usual form) and fcc Pd (ferromagnetic in r²SCAN, unlike the real metal; the moments lower that metal by about 10 meV per Pd atom)."]}, "run_times": {"relaxation_and_ground_state": ["The learned potential PET-OMat, first guess at the structure, which DFT may not use (20 atoms): 7 s on 4 vCPUs (Intel Xeon).", "r²SCAN single point, 2 runs (20 atoms): 26 s (128 k-points, light settings) and 48 s (36 k-points, spin-polarised) on 4 vCPUs (Intel Xeon).", "r²SCAN single point, 33 runs (spin-polarised): from 17 s (20 atoms, 128 k-points, light settings) to 2.1 min (40 atoms, 98 k-points, light settings) on 16 vCPUs, summing to 29 min.", "r²SCAN relaxation, 2 runs (20 atoms, 128 k-points, spin-polarised, 5 steps): 15 to 55 s each on 16 vCPUs.", "r²SCAN single point with band energies (20 atoms, 864 k-points, bands at 111 k-points, spin-polarised): 1.8 min on 16 vCPUs (Intel Xeon).", "Together these used 8.7 vCPU-hours."]}}